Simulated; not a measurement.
{"formula": "TlSeO3", "space_group": "P2_1/c", "property": "refractive index and optical absorption", "method": {"name": "r²SCAN by independent particles, moved to HSE06's gap, without excitons, local fields, phonons or spin–orbit coupling", "program": "dft", "known_error": "In our tests on 54 crystals with direct gaps over 1.2 eV, it missed the refractive index measured below the gap by 3% on average, while Abbe numbers were about a quarter too high, and absorption near the edge was often only half the measured."}, "notes": ["Local fields, which are strong in a molecule or a molecular ion, would lower the index most along its bonds, and can halve the birefringence. If p, d or f levels of Tl form a band edge, spin–orbit coupling mixes them, which can brighten a weak or forbidden transition, though not one that parity forbids, and can shrink the spread between polarisations.", "The onsets share the error of HSE06's gap. In our tests on 150 semiconductors to which it gave 1 to 4 eV, HSE06 missed the measured gap by 0.3 eV on average, and was up to about 1 eV too narrow in ionic ones.", "Coordinates of k are in the reciprocal axes of the conventional cell.", "The remaining notes are on the crystal's structure and ground state.", "The gap in r²SCAN is typically 20 to 30% too narrow, by our tests."], "caution": "The crystal's structure or ground state is in some doubt; see the notes after the results.", "structure": {"cell": {"a": 5.595, "b": 6.756, "c": 10.351, "beta": 122.63}, "sites": [["Tl", "2a", 0, 0, 0], ["Tl", "2d", 0.5, 0, 0.5], ["Se", "4e", 0.2339, 0.0411, 0.7415], ["O", "4e", 0.0804, 0.6427, 0.905], ["O", "4e", 0.3129, 0.1939, 0.8896], ["O", "4e", 0.4662, 0.1258, 0.695]], "relaxed_in": "r²SCAN", "starting_structure": "a guess, made by putting other elements into another crystal's structure, and relaxing or resizing it with learned potentials"}, "values": {"refractive_index_at_long_wavelengths": 2.09, "electronic_permittivity": 4.36, "refractive_index_at_589_nm": 2.19, "refractive_index_at_589_nm_by_polarisation": {"along b": 2.12, "at 60° from a": 2.19, "at 27° from c": 2.25}, "birefringence_at_long_wavelengths": 0.13, "birefringence_at_589_nm": 0.126, "abbe_number": 13, "onset_of_direct_absorption_at_1_per_μm_eV": 3.09, "onset_above_band_gap_eV": 0.28, "onset_of_direct_absorption_at_10_per_μm_eV": 3.25, "direct_absorption_at_589_nm_per_μm": 0, "efficiency_of_an_ideal_solar_cell_0.5_μm_thick_by_direct_absorption_percent": 3.2}, "ground_state": {"method": "r²SCAN", "program": "dft", "energy_above_hull_meV_per_atom": 0, "magnetic_order": "none"}, "notes_on_the_results": {"notes": ["Every transition is moved up by 0.80 eV, which makes the least direct gap 3.09 eV, as in HSE06. The band gap in HSE06 is 2.80 eV, and without phonons nothing is absorbed between the two.", "The transition across r²SCAN's least direct gap, at a point near k = (0, 0.33, 0), is weak: its Kane energy 2|p|²/m is 0.47 eV, as a mean over polarisations. No transition at that point up to 3.0 eV higher has a mean Kane energy of 1 eV.", "Some polarisation reaches 1 per μm at 3.09 eV, and at 3.19 eV all of them do, a spread of 0.11 eV. The first polarisation lies along b and the last along a, 90° apart.", "Up to 10 eV, the mean ε₂, smoothed by 0.1 eV, has 5 peaks, of which the lowest in energy and the most prominent are 1.9 at 3.4 eV, 3.4 at 4.5 eV, 4.5 at 6.2 eV and 5.1 at 8.8 eV.", "Sunlight (AM1.5G) offers 3.1 mA/cm² above the band gap of 2.80 eV, of which a film 500 nm thick on a mirror, with no reflection at its front, absorbs 1.4 by direct transitions. With only the radiative loss of a perfect absorber with that gap, a film's efficiency would be 3.2%.", "The remaining notes are on the crystal's structure and ground state.", "Learned potentials relaxed some other structures of this formula and put them higher, and DFT didn't calculate them, so one may still be lower."]}, "run_times": {"this_property": ["HSE06 single point with band energies (20 atoms, 36 k-points, bands at 7 k-points): 50 s on 16 vCPUs (Intel Xeon).", "r²SCAN single point with independent-particle optics (20 atoms, 48 k-points, 12-point k-mesh for the optics, 162 bands, k·p interpolation between the k-points): 71 s on 4 vCPUs (Intel Xeon).", "r²SCAN single point with independent-particle optics (20 atoms, 48 k-points, 1 k-point for the optics, 31 empty bands): 35 s on 4 vCPUs (Intel Xeon).", "Together these used 20 vCPU-minutes."]}}